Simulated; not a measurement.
{"material": "amorphous SiO₂/largely crystalline HfO₂ with an oxide layer of 75% Sr and 25% B", "family": "dipole layers between amorphous silica and largely crystalline hafnia", "design": {"dopant": "B", "codopant": "Sr", "share": 75}, "added_cations_1e14_per_cm2": {"B": 1.81, "Sr": 5.44}, "method": "Learned potentials made this structure. NEP89 quenched the two films, and PET-MAD relaxed them, and then, with every mass set to 25 u, melted the middle of the stack at 5000 K, held it at 3200 K for 4.5 ps, cooled it to 1400 K in 9 ps and then to 100 K, and relaxed it. r²SCAN at 500 eV (PAW, Γ point, dipole correction) then relaxed it for up to 12 steps, towards 0.12 eV/Å. Atoms tagged 0 stayed where the potentials put them, and those tagged 2 moved as one body. The undoped stacks' and crystalline oxides' values were calculated beforehand in the DFT code, with the same PAW files. A threshold shift is the vacuum step of a blank, which is the same stack with a layer of HfO₂, less this stack's.", "check_against_measurements": "This method missed its check: for six elements, differences between mean shifts were 0.32 V off, where 0.25 was allowed and predicting no change gives 0.44. That supports a large change's direction, and not its size. The other quantities are unchecked. No measured shift was compared for B. Measured with Sr alone, in other stacks: the most negative of five caps of unknown dose (Kirsch et al., Applied Physics Letters, 2008), whose shifts were 0.25 to 0.6 V in size (Sivasubramani et al., VLSI Symposium 2007).", "limits": "There is no silicon channel, gate metal or fixed charge, and the layer was put at the interface by hand. The potentials have no explicit long-range electrostatics. PET-MAD's energies favour large dipoles more than r²SCAN's do, so it probably exaggerates differences between layers. The slab's free faces can set its gap. The melt's height is fixed by an assumed volume for each oxide, which the added thickness mostly repeats.", "note": "This is one small glass. Its step scatters from glass to glass by 0.6 to 1.2 V, depending on the layer, so only the mean of many is a prediction. A state's shares are as the DFT code divides it among the atoms, and another division would give other shares.", "zero_of_the_shifts": "The blank only adds HfO₂ to HfO₂, which should shift nothing, yet its vacuum step lies 0.26 ± 0.05 V from that of the stack with no layer, for an unknown cause. So the zero of these shifts is unsure by about that much, and those from the blank were mostly more negative than the measured ones.", "threshold_shift_of_all_cells_V": {"mean": -0.932, "standard_error": 0.089, "cells": 127, "mean_from_the_stack_with_no_layer": -0.661}, "r2SCAN": {"vacuum_step_hafnia_less_silica_eV": -0.938, "slab_gap_eV": 4.125, "highest_filled_state_shares": {"Si": 0.03, "O": 0.96, "Hf": 0.0, "Sr": 0.01, "B": 0.0}, "lowest_empty_state_shares": {"Si": 0.0, "O": 0.41, "Hf": 0.58, "Sr": 0.0, "B": 0.0}, "threshold_shift_V": -0.846, "largest_force_left_eV_per_angstrom": 0.168, "dopants": {"B": {"effective_coordination_number": 2.93, "oxygen_bond_angstrom": 1.375, "share_of_its_oxygens_on_Si": 0.0, "share_of_its_oxygens_on_Hf": 0.67}, "Sr": {"effective_coordination_number": 5.14, "oxygen_bond_angstrom": 2.526, "share_of_its_oxygens_on_Si": 0.52, "share_of_its_oxygens_on_Hf": 0.48}}, "Si_O_Si_bridges": 44, "oxygens_on_one_Si": 8, "O_O_bonds": 0}, "structure_from_the_learned_potentials": {"cell_angstrom": [10.5, 10.5, 29.0], "elements": "Si Si Si O O Si O Si O O O O O Si O Si O Si O O O Si O O Si O O O O O Si Si Si O Si Si O Si O O O O Si O Si O O O O O Si Si O O O Si Si O O O Si O O Si O O O O O O O O O O Hf O Hf Hf Hf O O Hf O O O O O O Hf Hf O Hf Hf O O Hf Hf O O Hf Hf Hf O O O Hf O Hf O Hf Hf O O O O O Hf O O Hf O O O O O O O O O O Hf O O O O O Hf O O Hf O O O Hf Sr Sr Sr O Sr O O O O O O O O Sr B Sr B", "tags": "01111111100001010101110111110010001100111110011111000000000100001001011121112222112112211221212212122121211122121112112211112121121122212122222111111111111111111", "positions_angstrom": [[6.223, 4.49, 6.548], [5.999, 4.273, 9.596], [8.233, 2.536, 10.483], [4.197, 3.291, 12.215], [7.97, 9.305, 12.837], [0.748, 5.338, 11.064], [0.951, 4.806, 9.505], [9.644, 8.999, 12.859], [10.091, 4.907, 12.035], [4.187, 0.811, 5.897], [7.568, 8.087, 5.999], [6.368, 3.982, 8.076], [7.666, 4.291, 5.8], [4.06, 7.755, 11.525], [9.73, 7.758, 7.48], [4.454, 1.639, 12.035], [4.166, 2.169, 8.092], [7.311, 2.144, 13.271], [9.373, 4.705, 7.735], [8.438, 2.001, 12.001], [10.301, 10.044, 13.856], [3.054, 0.456, 14.607], [4.89, 8.663, 6.353], [9.821, 7.538, 13.478], [6.732, 9.035, 11.858], [6.776, 5.641, 9.903], [7.183, 7.669, 11.083], [6.701, 10.15, 10.701], [3.679, 10.112, 8.191], [10.27, 10.38, 7.208], [7.414, 0.031, 9.304], [9.988, 9.17, 8.222], [6.169, 7.696, 6.808], [6.127, 0.39, 8.373], [6.278, 7.15, 9.837], [3.721, 4.706, 11.489], [9.416, 6.224, 5.451], [9.2, 7.764, 5.946], [9.426, 3.428, 9.947], [2.145, 4.701, 11.646], [3.124, 9.384, 14.881], [10.437, 9.23, 11.368], [1.121, 8.474, 10.504], [8.571, 9.499, 8.899], [10.389, 3.931, 8.747], [4.714, 7.465, 10.078], [8.269, 1.362, 9.411], [6.725, 3.156, 10.496], [0.807, 6.922, 10.684], [8.012, 1.49, 14.535], [9.216, 4.729, 6.104], [3.746, 9.859, 6.571], [6.428, 7.874, 8.432], [5.076, 3.48, 5.943], [2.205, 9.547, 6.03], [0.645, 10.102, 5.875], [0.906, 2.618, 6.205], [0.977, 9.071, 8.842], [0.717, 1.18, 5.403], [4.45, 4.527, 10.031], [3.995, 2.358, 6.471], [5.842, 6.102, 6.51], [2.51, 2.918, 6.079], [4.596, 0.791, 8.854], [4.368, 1.111, 10.473], [0.59, 2.769, 7.825], [10.373, 3.712, 5.528], [2.654, 8.552, 11.212], [10.183, 8.895, 5.18], [5.174, 8.698, 12.347], [5.891, 1.393, 12.767], [4.094, 6.201, 12.159], [9.909, 4.799, 21.998], [8.255, 1.341, 19.934], [8.17, 5.226, 18.238], [0.924, 4.228, 16.556], [1.16, 0.664, 22.291], [6.409, 8.572, 23.388], [2.905, 3.326, 23.39], [6.409, 10.046, 21.999], [6.066, 1.039, 18.056], [10.109, 2.201, 19.616], [6.408, 2.074, 21.806], [1.193, 0.866, 20.166], [1.557, 1.019, 15.119], [4.657, 2.029, 23.763], [1.159, 2.034, 23.764], [4.598, 0.88, 20.163], [6.345, 2.143, 19.66], [9.909, 3.328, 23.391], [2.91, 10.049, 22.005], [1.108, 4.956, 18.52], [6.406, 3.324, 23.39], [6.774, 3.823, 18.721], [1.159, 7.282, 23.764], [9.912, 8.577, 23.392], [4.607, 10.134, 18.439], [2.909, 2.076, 21.805], [2.546, 3.781, 15.05], [4.659, 0.662, 22.29], [4.656, 5.91, 22.284], [9.857, 7.697, 19.612], [6.412, 7.322, 21.801], [3.035, 3.58, 18.014], [8.155, 2.029, 23.762], [1.267, 10.122, 18.471], [4.613, 6.191, 20.176], [2.975, 2.313, 19.719], [8.16, 7.279, 23.757], [1.158, 5.915, 22.288], [6.422, 7.737, 19.651], [1.155, 4.476, 23.817], [4.644, 3.413, 19.954], [1.28, 3.462, 19.909], [10.258, 9.128, 17.694], [4.657, 4.47, 23.812], [2.141, 2.342, 16.549], [1.172, 6.204, 20.155], [9.915, 2.078, 21.807], [2.91, 8.574, 23.39], [6.154, 6.321, 14.825], [2.952, 6.105, 18.231], [10.018, 6.349, 18.109], [7.71, 5.228, 16.292], [8.157, 4.472, 23.813], [8.219, 6.25, 20.114], [9.911, 10.049, 22.004], [9.62, 3.88, 18.699], [5.278, 4.957, 16.53], [6.408, 4.796, 21.998], [2.908, 7.525, 19.696], [0.361, 1.482, 17.807], [4.66, 7.277, 23.757], [2.908, 7.326, 21.804], [9.92, 7.328, 21.804], [5.939, 8.866, 17.715], [8.158, 5.911, 22.286], [1.146, 8.712, 19.93], [2.906, 4.798, 22.002], [8.159, 0.66, 22.291], [4.661, 9.719, 23.815], [8.157, 9.721, 23.816], [1.161, 9.724, 23.82], [4.77, 4.908, 18.551], [4.215, 7.427, 15.907], [4.92, 3.479, 14.672], [8.138, 5.831, 13.122], [6.987, 3.701, 13.44], [0.761, 8.267, 15.316], [8.148, 8.77, 19.475], [2.92, 0.986, 18.09], [6.346, 6.322, 18.31], [3.348, 0.931, 13.019], [2.018, 6.139, 15.452], [2.894, 8.907, 18.001], [4.626, 8.749, 19.951], [3.893, 1.464, 15.614], [8.005, 10.243, 17.328], [1.834, 4.833, 15.612], [10.292, 1.861, 13.696], [6.43, 5.547, 15.882]]}, "structure_after_r2SCAN": {"cell_angstrom": [10.5, 10.5, 29.0], "elements": "Si Si Si O O Si O Si O O O O O Si O Si O Si O O O Si O O Si O O O O O Si Si Si O Si Si O Si O O O O Si O Si O O O O O Si Si O O O Si Si O O O Si O O Si O O O O O O O O O O Hf O Hf Hf Hf O O Hf O O O O O O Hf Hf O Hf Hf O O Hf Hf O O Hf Hf Hf O O O Hf O Hf O Hf Hf O O O O O Hf O O Hf O O O O O O O O O O Hf O O O O O Hf O O Hf O O O Hf Sr Sr Sr O Sr O O O O O O O O Sr B Sr B", "tags": "01111111100001010101110111110010001100111110011111000000000100001001011121112222112112211221212212122121211122121112112211112121121122212122222111111111111111111", "positions_angstrom": [[6.223, 4.49, 6.548], [6.068, 4.388, 9.572], [8.227, 2.568, 10.43], [4.487, 3.61, 12.098], [8.116, 9.515, 12.792], [0.867, 5.429, 10.994], [0.93, 4.895, 9.439], [9.82, 9.408, 12.824], [10.33, 4.894, 12.061], [4.187, 0.811, 5.897], [7.568, 8.087, 5.999], [6.368, 3.982, 8.076], [7.666, 4.291, 5.8], [4.142, 7.926, 11.555], [9.73, 7.758, 7.48], [4.618, 1.948, 11.954], [4.166, 2.169, 8.092], [7.431, 2.422, 13.228], [9.373, 4.705, 7.735], [8.456, 2.041, 11.935], [10.443, 10.627, 13.637], [3.163, 1.421, 14.476], [4.89, 8.663, 6.353], [10.141, 8.026, 13.553], [6.84, 9.151, 11.894], [6.886, 5.728, 9.9], [7.267, 7.772, 11.121], [6.751, 10.231, 10.705], [3.679, 10.112, 8.191], [10.27, 10.38, 7.208], [7.431, 0.068, 9.282], [9.988, 9.17, 8.222], [6.169, 7.696, 6.808], [6.127, 0.39, 8.373], [6.365, 7.236, 9.877], [3.86, 4.929, 11.379], [9.416, 6.224, 5.451], [9.2, 7.764, 5.946], [9.48, 3.441, 9.983], [2.296, 4.831, 11.479], [3.214, 10.404, 14.938], [10.536, 9.438, 11.29], [1.171, 8.574, 10.496], [8.571, 9.499, 8.899], [10.389, 3.931, 8.747], [4.82, 7.636, 10.131], [8.274, 1.418, 9.333], [6.739, 3.223, 10.453], [0.8, 7.026, 10.716], [8.177, 1.878, 14.518], [9.216, 4.729, 6.104], [3.746, 9.859, 6.571], [6.428, 7.874, 8.432], [5.076, 3.48, 5.943], [2.205, 9.547, 6.03], [0.645, 10.102, 5.875], [0.906, 2.618, 6.205], [0.977, 9.071, 8.842], [0.717, 1.18, 5.403], [4.519, 4.762, 9.894], [3.995, 2.358, 6.471], [5.842, 6.102, 6.51], [2.51, 2.918, 6.079], [4.596, 0.791, 8.854], [4.481, 1.244, 10.455], [0.59, 2.769, 7.825], [10.373, 3.712, 5.528], [2.707, 8.642, 11.198], [10.183, 8.895, 5.18], [5.244, 8.879, 12.396], [5.997, 1.661, 12.778], [4.204, 6.362, 12.153], [10.474, 6.325, 21.584], [8.792, 2.826, 19.574], [8.72, 6.67, 17.814], [1.404, 5.627, 16.144], [1.725, 2.19, 21.877], [6.974, 10.098, 22.974], [3.47, 4.852, 22.976], [6.974, 11.572, 21.585], [6.582, 2.52, 17.629], [10.631, 3.684, 19.242], [6.974, 3.6, 21.392], [1.734, 2.359, 19.764], [1.726, 2.139, 14.931], [5.222, 3.555, 23.349], [1.724, 3.56, 23.35], [5.145, 2.365, 19.747], [6.893, 3.597, 19.249], [10.474, 4.854, 22.977], [3.475, 11.575, 21.591], [1.675, 6.368, 18.116], [6.971, 4.85, 22.976], [7.366, 5.303, 18.408], [1.724, 8.808, 23.35], [10.477, 10.102, 22.978], [5.141, 11.589, 18.042], [3.474, 3.602, 21.391], [2.923, 4.92, 14.612], [5.224, 2.188, 21.876], [5.222, 7.436, 21.87], [10.402, 9.171, 19.176], [6.977, 8.848, 21.387], [3.453, 4.998, 17.594], [8.72, 3.555, 23.348], [1.786, 11.544, 18.121], [5.205, 7.692, 19.752], [3.497, 3.772, 19.306], [8.725, 8.805, 23.343], [1.723, 7.441, 21.874], [6.955, 9.189, 19.199], [1.72, 6.002, 23.403], [5.172, 4.878, 19.519], [1.815, 4.935, 19.546], [10.759, 10.517, 17.428], [5.222, 5.996, 23.398], [2.464, 3.631, 16.182], [1.722, 7.682, 19.703], [10.48, 3.604, 21.393], [3.475, 10.1, 22.976], [6.561, 7.151, 14.272], [3.529, 7.563, 17.805], [10.573, 7.815, 17.607], [8.197, 6.401, 15.854], [8.722, 5.998, 23.399], [8.777, 7.713, 19.658], [10.476, 11.575, 21.59], [10.183, 5.36, 18.312], [5.785, 6.123, 16.195], [6.973, 6.322, 21.584], [3.467, 9.0, 19.294], [0.839, 2.93, 17.442], [5.225, 8.803, 23.343], [3.473, 8.852, 21.39], [10.485, 8.854, 21.39], [6.467, 10.305, 17.344], [8.723, 7.437, 21.872], [1.685, 10.19, 19.595], [3.471, 6.324, 21.588], [8.724, 2.186, 21.877], [5.226, 11.245, 23.401], [8.722, 11.247, 23.402], [1.726, 11.25, 23.406], [5.308, 6.356, 18.17], [4.721, 8.601, 15.411], [5.285, 4.57, 14.369], [8.615, 6.216, 13.131], [7.3, 4.022, 13.25], [1.011, 9.108, 15.326], [8.672, 10.227, 19.118], [3.414, 2.428, 17.708], [6.888, 7.765, 17.803], [3.335, 1.459, 12.824], [2.674, 7.325, 14.938], [3.425, 10.369, 17.717], [5.198, 10.238, 19.574], [4.126, 2.538, 15.207], [8.491, 11.637, 16.815], [2.342, 6.057, 15.152], [10.554, 2.459, 13.201], [6.891, 6.615, 15.459]]}, "run_times": ["melt and quench of 2 cells with the learned potential PET-MAD, 64 runs (161 atoms): 2,542 to 6,473 s each on 4 vCPUs (AMD EPYC, Intel Xeon).", "r²SCAN relaxation, 127 runs (161 atoms): 115 to 875 s each on 16 vCPUs (AMD EPYC, Intel Xeon).", "HSE06 single point, 4 runs (161 atoms): 391 to 465 s each on 16 vCPUs (AMD EPYC)."]}